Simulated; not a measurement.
{"formula": "Sr3Ca3SnS8", "space_group": "R-3m", "property": "Seebeck coefficient against doping and temperature", "of": {"carriers": "electrons"}, "method": {"name": "Boltzmann equation at a constant relaxation time, on r²SCAN's bands with spin–orbit coupling and without rVV10", "program": "The DFT code and BoltzTraP2 26.3.1", "known_error": "In our only tests with gaps over 1 eV in r²SCAN, on three oxides and TiCoSb, whose gaps reach 2.2 eV, it fell short of all 14 measured coefficients, typically by a third."}, "notes": ["BoltzTraP2 interpolated the bands from 57 k-points that symmetry leaves distinct, and misses further points near the edges by about 2 meV.", "Each mass is that of one parabolic band with as many electrons and the same conductivity or Seebeck coefficient.", "The values without an axis are for grains of all orientations side by side.", "While one sign of carrier conducts, the coefficient depends on how the relaxation time changes with energy, and not on its length. The second set of values has scattering in proportion to the density of states, which in doped crystals missed measurements by more, nearly always falling short, and sometimes had the wrong sign.", "The highest power factor is sought among the dopings of 10¹⁷ to 10²¹ per cm³ that give the coefficient the carriers' own sign, and leave the Fermi level within 0.5 eV of the gap.", "Doping only moves the Fermi level in the static crystal's bands, which is crude at 10²¹ per cm³. Phonon drag and polarons are left out, and whether the crystal can be so doped or so heated isn't calculated.", "The remaining notes are on the crystal's structure and ground state.", "The gap in r²SCAN+rVV10 is typically 20 to 30% too narrow, by our tests."], "caution": "Some of these results are doubtful; see the notes after them.", "values": {"net_doping_per_cm3": [1e+18, 1e+19, 1e+20, 1e+21], "seebeck_coefficient_microvolt_per_K": {"300 K": [-371, -184, -56, null], "600 K": [-463, -269, -106, null], "900 K": [-519, -323, -146, null]}, "seebeck_coefficient_with_scattering_by_density_of_states_microvolt_per_K": {"300 K": [-318, -139, -29, null], "600 K": [-408, -216, -62, null], "900 K": [-460, -265, -92, null]}, "seebeck_coefficient_by_axis_microvolt_per_K": {"a": {"300 K": [-371, -184, -56, null], "600 K": [-463, -270, -106, null], "900 K": [-520, -324, -147, null]}, "c": {"300 K": [-370, -184, -56, null], "600 K": [-463, -269, -105, null], "900 K": [-518, -322, -145, null]}}, "conductivity_over_relaxation_time_1e18_per_ohm_m_s": {"300 K": [0.07, 0.69, 6.0, null], "600 K": [0.065, 0.64, 5.8, null], "900 K": [0.061, 0.6, 5.5, null]}, "conductivity_over_relaxation_time_by_axis_1e18_per_ohm_m_s": {"a": {"300 K": [0.072, 0.71, 6.2, null], "600 K": [0.067, 0.66, 6.0, null], "900 K": [0.062, 0.62, 5.7, null]}, "c": {"300 K": [0.066, 0.65, 5.7, null], "600 K": [0.061, 0.6, 5.4, null], "900 K": [0.057, 0.56, 5.1, null]}}, "undoped_seebeck_coefficient_microvolt_per_K": {"900 K": -497}, "undoped_seebeck_coefficient_with_scattering_by_density_of_states_microvolt_per_K": {"900 K": -820}, "undoped_seebeck_coefficient_by_axis_microvolt_per_K": {"a": {"900 K": -499}, "c": {"900 K": -492}}, "undoped_conductivity_over_relaxation_time_1e18_per_ohm_m_s": {"900 K": 0.00076}, "undoped_conductivity_over_relaxation_time_by_axis_1e18_per_ohm_m_s": {"a": {"900 K": 0.00078}, "c": {"900 K": 0.00071}}, "undoped_carriers_of_each_sign_per_cm3": {"900 K": 1e+16}, "fermi_level_above_the_conduction_band_bottom_eV": {"300 K": [-0.04, 0.03, 0.18, null], "600 K": [-0.15, -0.02, 0.17, null], "900 K": [-0.28, -0.09, 0.14, null]}, "conductivity_mass_in_electron_masses": {"300 K": [0.4, 0.41, 0.47, null], "600 K": [0.43, 0.44, 0.48, null], "900 K": [0.47, 0.47, 0.51, null]}, "seebeck_mass_in_electron_masses": {"300 K": [0.38, 0.39, 0.41, null], "600 K": [0.4, 0.4, 0.41, null], "900 K": [0.41, 0.41, 0.42, null]}, "highest_power_factor_over_relaxation_time_1e10_W_per_m_K2_s": {"300 K": 2.5, "600 K": 6.7, "900 K": 12}, "doping_at_that_power_factor_per_cm3": {"300 K": 2e+19, "600 K": 6e+19, "900 K": 1e+20}, "seebeck_coefficient_at_that_power_factor_microvolt_per_K": {"300 K": -133, "600 K": -138, "900 K": -141}, "gap_of_these_bands_eV": 1.46}, "structure": {"cell": {"a": 8.135, "c": 20.4}, "sites": [["Sr", "9d", 0.5, 0, 0.5], ["Ca", "9e", 0.5, 0, 0], ["Sn", "3a", 0, 0, 0], ["S", "6c", 0, 0, 0.2545], ["S", "18h", 0.1533, 0.8467, 0.0721]], "relaxed_in": "r²SCAN+rVV10", "starting_structure": "a calculated one from the Alexandria database"}, "ground_state": {"method": "r²SCAN+rVV10", "program": "dft", "energy_above_hull_meV_per_atom": 38, "magnetic_order": "none"}, "notes_on_the_results": {"notes": ["The bands have a gap of 1.46 eV, against a gap of 1.49 eV without spin–orbit coupling.", "Within 0.3 eV of their bottom, the conduction bands have minima at Γ (one valley).", "The undoped values hang on the gap, and the coefficient above all on the assumption that electrons and holes have the same relaxation time. At 900 K they hold only for a perfect crystal, since a real one's defects can outnumber so few carriers. At 900 K the coefficient can be tens of μV/K off, since the sums count no state over 18 kT from the Fermi level. At 300 and 600 K the gap is too wide for the sums to give them.", "A null Seebeck coefficient at one doping is where the Fermi level would lie over 0.5 eV beyond the gap, which wasn't calculated."]}, "run_times": {"this_property": ["r²SCAN single point, 2 runs (15 atoms): 13 s (3×3×3 k-mesh) and 17 s (5×5×5 k-mesh) on 4 vCPUs (AMD EPYC).", "r²SCAN single point with band energies, 2 runs (15 atoms, 3×3×3 k-mesh): 12 s (bands at 3 k-points) and 20 s (bands at 35 k-points) on 4 vCPUs (AMD EPYC).", "r²SCAN+SOC single point with band energies, 3 runs (15 atoms, 3×3×3 k-mesh): from 9 s (bands at 16 k-points) to 21 s (bands at 19 k-points) on 16 vCPUs, summing to 44 s.", "BoltzTraP2, band interpolation and Boltzmann transport (15 atoms, 17 bands, 57 irreducible k-points): 4 s on 4 vCPUs (AMD EPYC).", "BoltzTraP2, band interpolation and search for valleys (15 atoms, 17 bands, 57 irreducible k-points): 2 s on 4 vCPUs (AMD EPYC).", "Together these used 16 vCPU-minutes."]}}